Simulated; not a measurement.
{"material": "amorphous Si₆₀H₂₃B₁₇ at 2.152 g/cm³", "family": "covalent amorphous films", "design": {"base": "Si", "second": "B", "second_percent": 17, "third": "H", "third_percent": 23, "fourth": null, "fourth_percent": 0, "packing": 97}, "nominal_atomic_percent": {"B": 17.0, "H": 23.0, "Si": 60.0}, "method": "One cell of this glass, which learned potentials quenched from the melt and DFT then relaxed. One cell's values scatter about the glass's. Springs hindered gas molecules from forming while it was hot, and where there is Si they also hinder any O from bonding to C or H. The density is an input. So fast a quench leaves far more dangling bonds than a real film has, and the composition may really crystallise or unmix. VASP then calculated the cells in r²SCAN+rVV10 at one k-point, without spin. A cell counts as relaxed if no force is over 0.15 eV/Å. A learned potential proposes how the ions follow a strain or a field, and directions in which it slides are pinned. That can leave one cell's modulus a fifth too high. The moduli are Voigt's averages, an upper bound. Neighbours are counted within 0.4 Å of the sum of their covalent radii but not across four-membered rings, and their means are over the atoms other than hydrogen. The mean bond length averages each kind of bond's median, and leaves out bonds to hydrogen. The formation energy is from the elements' crystals and molecules, whose runs had their own cutoff and k-meshes, with no correction. The electrons' responses are plain r²SCAN's. The spectrum is of independent electrons on a finer mesh, with the empty bands raised by HSE06's shift. The index is at 633 nm, from ε∞ in a finite field, with that spectrum's dispersion. A defect's absorption can pull a cell's index below √ε∞.", "check_against_measurements": {"summary": "Against measurements on deposited films, at their measured densities, this method's mean error, and its root-mean-square error in a change, were: Young's modulus 15% high and 31% (9 cases, and 4 with no value); index 31% high and 76% (10 cases, and 7 with no value); dielectric constant κ 4% low and 23% (13 cases, and 1 with no value). Over amorphous materials of all sorts, they were 1% high and 2% for 50 bond lengths, and 1% high and 13% for 53 coordination numbers. The index did no better than predicting no change. No formation energy or thermal conductivity was compared.", "properties": {"Young's modulus": {"bar": "missed, with an error in a change of 31%, against a bar of 22% and 143% for predicting no change", "least_change_taken_as_resolved": "37%"}, "dielectric constant κ": {"bar": "missed, with an error in a change of 23%, against a bar of 15% and 40% for predicting no change", "least_change_taken_as_resolved": "27%"}, "mean bond length": {"bar": "missed, with an error in a change of 2.7% among films, against a bar of 2% and 22% for predicting no change", "least_change_taken_as_resolved": "4%"}, "mean coordination number": {"bar": "missed, with an error in a change of 13% (15% among films), against a bar of 10% and 69% for predicting no change", "least_change_taken_as_resolved": "17%"}}, "failed": {"refractive index": "an error in a change of 76%, against a bar of 3.5% and 18% for predicting no change"}}, "atoms_in_the_cell": {"B": 20, "H": 28, "Si": 72}, "density_g_per_cm3": 2.152, "youngs_modulus_gpa": 101.341, "mean_coordination": 4.261, "mean_bond_length_angstrom": 2.224, "formation_energy_ev_per_atom": 0.235, "pressure_gpa": 1.373, "bulk_modulus_gpa": 68.421, "shear_modulus_gpa": 40.435, "failures": [], "structure_from_the_learned_potential": {"cubic_cell_side_angstrom": 12.048, "positions_angstrom": {"B": [[2.765, 9.773, 10.77], [4.979, 0.791, 3.815], [8.886, 5.361, 5.894], [10.333, 4.766, 6.479], [10.096, 8.983, 11.402], [11.325, 0.987, 9.121], [3.186, 11.376, 11.471], [8.777, 7.872, 11.388], [5.822, 11.593, 4.944], [1.522, 10.751, 11.348], [9.658, 10.408, 0.29], [6.684, 0.808, 4.29], [3.635, 5.563, 9.063], [10.621, 3.119, 6.434], [9.484, 9.796, 1.998], [10.784, 9.365, 0.961], [8.384, 6.801, 9.954], [1.194, 9.286, 10.312], [7.422, 8.147, 10.449], [7.363, 11.051, 4.162]], "H": [[0.267, 9.783, 9.77], [11.758, 11.92, 9.193], [6.643, 7.389, 1.471], [7.446, 1.195, 3.455], [4.655, 9.636, 1.754], [3.119, 8.854, 11.454], [6.915, 10.602, 3.137], [8.73, 8.891, 2.241], [9.43, 6.85, 9.376], [7.928, 5.736, 10.239], [6.565, 10.269, 1.394], [5.658, 11.676, 6.126], [5.033, 8.427, 4.404], [4.455, 0.059, 3.008], [3.517, 11.508, 0.64], [8.41, 7.586, 0.433], [8.107, 3.925, 8.432], [4.24, 1.574, 4.342], [0.79, 11.577, 10.919], [6.5, 3.144, 2.866], [8.627, 10.307, 1.096], [10.666, 9.212, 10.376], [9.965, 11.547, 0.094], [11.879, 9.848, 1.037], [9.548, 0.476, 5.797], [6.359, 4.842, 8.95], [8.382, 6.327, 6.415], [4.918, 10.555, 4.677]], "Si": [[6.827, 5.942, 1.778], [4.085, 3.647, 1.681], [1.748, 6.653, 6.308], [1.705, 8.821, 5.448], [5.436, 1.768, 9.647], [0.519, 7.256, 2.558], [8.631, 3.2, 9.617], [9.364, 1.11, 8.788], [6.6, 11.031, 0.121], [9.216, 11.36, 3.244], [3.33, 0.939, 10.294], [0.002, 9.105, 3.876], [2.057, 4.378, 9.01], [3.544, 11.67, 8.317], [0.103, 5.633, 9.396], [3.322, 9.388, 2.361], [11.094, 3.04, 4.513], [11.47, 11.397, 3.952], [2.54, 9.469, 8.609], [5.325, 2.566, 7.396], [7.257, 7.802, 8.496], [4.883, 10.368, 10.751], [5.206, 4.85, 8.012], [4.441, 6.104, 10.796], [9.029, 3.205, 3.283], [1.816, 3.165, 7.02], [7.108, 1.222, 0.678], [10.581, 4.21, 10.462], [11.585, 6.261, 7.239], [0.606, 9.881, 7.188], [5.81, 11.609, 9.0], [9.931, 6.071, 4.263], [11.341, 7.475, 0.507], [1.895, 10.874, 1.196], [6.85, 2.91, 11.12], [0.622, 0.492, 2.253], [6.053, 5.639, 3.958], [8.575, 9.388, 7.415], [9.169, 1.719, 6.547], [8.137, 11.166, 8.847], [0.082, 5.149, 3.688], [7.942, 9.375, 5.151], [3.354, 7.248, 7.947], [10.536, 5.306, 0.472], [1.875, 2.722, 10.641], [3.794, 5.205, 3.46], [3.267, 10.313, 4.499], [2.025, 4.641, 5.017], [5.545, 7.016, 7.106], [0.855, 7.361, 10.851], [5.667, 1.995, 2.374], [9.019, 5.266, 2.196], [6.219, 7.727, 4.991], [11.69, 2.136, 10.702], [2.821, 7.082, 2.261], [2.549, 6.317, 0.056], [9.125, 1.304, 1.92], [10.748, 8.466, 7.135], [7.598, 4.152, 4.967], [8.223, 9.962, 10.851], [3.359, 1.43, 6.837], [2.347, 0.39, 5.052], [10.078, 8.342, 4.861], [0.054, 3.942, 1.599], [0.295, 11.957, 6.09], [11.237, 1.79, 0.946], [6.993, 2.095, 5.839], [2.129, 4.025, 0.504], [5.664, 4.661, 0.169], [11.889, 1.871, 7.359], [1.261, 2.127, 3.801], [5.531, 8.145, 10.497]]}}, "structure_relaxed_by_dft": {"cubic_cell_side_angstrom": 12.048, "positions_angstrom": {"B": [[2.682, 9.703, 10.806], [5.202, 0.761, 3.896], [8.942, 5.335, 5.889], [10.385, 4.776, 6.55], [10.05, 9.021, 11.32], [11.324, 0.882, 9.244], [3.161, 11.322, 11.482], [8.672, 7.881, 11.33], [6.257, 12.02, 5.237], [1.486, 10.679, 11.471], [9.658, 10.455, 0.206], [6.964, 0.865, 4.203], [3.591, 5.575, 9.007], [10.935, 3.211, 6.397], [9.526, 9.903, 1.897], [10.799, 9.387, 0.824], [8.335, 6.781, 9.936], [1.119, 9.279, 10.309], [7.316, 8.117, 10.387], [7.506, 11.136, 4.175]], "H": [[0.189, 9.79, 9.796], [11.808, 11.831, 9.296], [6.612, 7.419, 1.52], [7.739, 1.582, 3.688], [4.834, 9.623, 1.866], [3.12, 8.771, 11.424], [6.866, 10.706, 3.238], [8.903, 8.909, 2.202], [9.368, 6.879, 9.317], [7.891, 5.698, 10.202], [6.626, 10.307, 1.436], [5.766, 11.596, 6.221], [5.124, 8.389, 4.167], [4.732, 11.846, 3.325], [3.529, 11.458, 0.682], [8.358, 7.684, 0.422], [8.074, 3.831, 8.333], [4.423, 1.511, 4.441], [0.678, 11.497, 11.174], [6.482, 3.148, 2.79], [8.642, 10.357, 1.042], [10.583, 9.13, 10.254], [9.938, 11.592, 12.004], [11.932, 9.77, 0.874], [9.618, 0.623, 5.584], [6.35, 4.851, 8.866], [8.45, 6.356, 6.353], [4.491, 10.083, 5.527]], "Si": [[6.809, 5.961, 1.791], [4.098, 3.651, 1.658], [1.658, 6.722, 6.335], [1.556, 8.806, 5.371], [5.374, 1.774, 9.679], [0.549, 7.352, 2.433], [8.594, 3.154, 9.553], [9.377, 1.024, 8.795], [6.636, 11.047, 0.149], [9.233, 11.453, 3.151], [3.283, 0.935, 10.361], [12.012, 9.154, 3.769], [1.982, 4.381, 8.953], [3.476, 11.72, 8.344], [0.052, 5.606, 9.433], [3.518, 9.352, 2.5], [11.162, 3.114, 4.414], [11.45, 11.455, 3.867], [2.469, 9.511, 8.589], [5.216, 2.613, 7.441], [7.225, 7.723, 8.421], [4.895, 10.408, 10.81], [5.176, 4.916, 7.949], [4.391, 6.06, 10.757], [9.067, 3.25, 3.265], [1.567, 3.284, 6.89], [7.095, 1.256, 0.661], [10.514, 4.169, 10.428], [11.514, 6.308, 7.319], [0.557, 9.841, 7.172], [5.755, 11.633, 9.015], [9.955, 6.11, 4.255], [11.282, 7.446, 0.403], [2.053, 10.773, 1.294], [6.829, 2.919, 11.09], [0.64, 0.422, 2.036], [6.074, 5.603, 3.976], [8.516, 9.348, 7.37], [9.326, 1.721, 6.556], [8.065, 11.119, 8.79], [0.105, 5.224, 3.585], [7.97, 9.399, 5.105], [3.292, 7.306, 7.939], [10.45, 5.291, 0.423], [1.859, 2.75, 10.61], [3.81, 5.204, 3.458], [3.284, 10.168, 4.669], [1.991, 4.835, 5.012], [5.442, 7.098, 7.018], [0.853, 7.332, 10.821], [5.626, 1.979, 2.357], [9.011, 5.324, 2.203], [6.245, 7.744, 4.919], [11.684, 2.144, 10.708], [2.873, 7.094, 2.256], [2.56, 6.347, 0.058], [9.137, 1.379, 1.857], [10.69, 8.496, 7.141], [7.617, 4.112, 4.965], [8.173, 9.945, 10.817], [3.188, 1.494, 6.892], [2.439, 0.294, 5.133], [10.113, 8.37, 4.826], [0.038, 4.014, 1.504], [0.319, 11.883, 6.056], [11.228, 1.836, 0.906], [7.032, 2.088, 5.983], [2.14, 4.041, 0.48], [5.672, 4.685, 0.155], [11.771, 1.622, 7.438], [0.976, 1.598, 3.898], [5.435, 8.154, 10.6]]}}, "run_times": ["melt and quenches on learned NEPs in LAMMPS, and an anneal on PET-MAD-S 1.6, 6 runs (120 atoms): 5,588 to 5,817 s each on 4 vCPUs (AMD EPYC).", "r²SCAN+rVV10 relaxation in VASP, 6 runs (120 atoms): 369 to 1,317 s each on 16 vCPUs (AMD EPYC).", "r²SCAN response to a field in VASP, with no result, 3 runs: 59 to 72 s each on 16 vCPUs (AMD EPYC).", "r²SCAN+rVV10 elastic constants in VASP, 6 runs (120 atoms): 654 to 1,282 s each on 16 vCPUs (AMD EPYC, Intel Xeon).", "HSE06 levels in VASP, 4 runs (120 atoms): 93 to 110 s each on 16 vCPUs (AMD EPYC).", "r²SCAN optical spectrum in VASP, 4 runs (120 atoms): 398 to 466 s each on 16 vCPUs (AMD EPYC).", "r²SCAN response to a field in VASP (120 atoms): 1,445 s on 16 vCPUs (AMD EPYC).", "r²SCAN+rVV10 force constants in VASP (120 atoms): 623 s on 16 vCPUs (AMD EPYC)."]}